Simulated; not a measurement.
{"formula": "Cs2Li2GeS4", "space_group": "P-1", "property": "electric field gradients and quadrupole couplings", "method": {"name": "r²SCAN+rVV10", "program": "dft", "known_error": "In our tests on 74 crystals, 83 quadrupole couplings of various elements lay typically 10% from the measured ones, and within 25% four times in five, though small ones can be far off."}, "notes": ["The gradients are for atoms at rest. Vzz is the tensor's principal value of largest size. A coupling is the size of eQVzz/h, for the isotope's tabulated quadrupole moment Q (Stone, IAEA, INDC(NDS)-0833, 2021). A site's number counts its element's sites in the structure's order.", "The remaining notes are on the crystal's structure and ground state.", "The gap in r²SCAN+rVV10 is typically 20 to 30% too narrow, by our tests."], "caution": "Some of these results are doubtful; see the notes after them.", "values": {"sites": {"Cs1": {"Vzz_1e21_V_per_m2": 3.31, "asymmetry": 0.88, "isotope": "133Cs", "quadrupole_coupling_size_MHz": 0.274, "highest_NQR_line_MHz": 0.054}, "Cs2": {"Vzz_1e21_V_per_m2": 6.08, "asymmetry": 0.86, "isotope": "133Cs", "quadrupole_coupling_size_MHz": 0.504, "highest_NQR_line_MHz": 0.099}, "Li1": {"Vzz_1e21_V_per_m2": -0.087, "asymmetry": 0.96, "Vzz_axis": "at 29° to its shortest bond (to S)", "isotope": "7Li", "quadrupole_coupling_size_MHz": 0.084, "highest_NQR_line_MHz": 0.048}, "Li2": {"Vzz_1e21_V_per_m2": -0.063, "asymmetry": 0.85, "Vzz_axis": "at 21° to its shortest bond (to S)", "isotope": "7Li", "quadrupole_coupling_size_MHz": 0.061, "highest_NQR_line_MHz": 0.034}, "Ge": {"Vzz_1e21_V_per_m2": -4.8, "asymmetry": 0.53, "isotope": "73Ge", "quadrupole_coupling_size_MHz": 22.8, "highest_NQR_line_MHz": 3.7}, "S1": {"Vzz_1e21_V_per_m2": 13.8, "asymmetry": 0.15, "isotope": "33S", "quadrupole_coupling_size_MHz": 23.2, "highest_NQR_line_MHz": 11.6}, "S2": {"Vzz_1e21_V_per_m2": 16.4, "asymmetry": 0.09, "isotope": "33S", "quadrupole_coupling_size_MHz": 27.5, "highest_NQR_line_MHz": 13.7}, "S3": {"Vzz_1e21_V_per_m2": 13.8, "asymmetry": 0.04, "isotope": "33S", "quadrupole_coupling_size_MHz": 23.1, "highest_NQR_line_MHz": 11.5}, "S4": {"Vzz_1e21_V_per_m2": 14.8, "asymmetry": 0.11, "isotope": "33S", "quadrupole_coupling_size_MHz": 24.8, "highest_NQR_line_MHz": 12.4}}}, "structure": {"cell": {"a": 6.849, "b": 6.847, "c": 10.565, "alpha": 87.04, "beta": 75.11, "gamma": 86.48}, "sites": [["Cs", "2i", 0.0169, 0.3507, 0.2272], ["Cs", "2i", 0.2699, 0.205, 0.5563], ["Li", "2i", 0.2199, 0.0629, 0.9148], ["Li", "2i", 0.4251, 0.6889, 0.955], ["Ge", "2i", 0.3608, 0.8209, 0.2301], ["S", "2i", 0.1304, 0.8477, 0.1106], ["S", "2i", 0.2332, 0.698, 0.4256], ["S", "2i", 0.3786, 0.3668, 0.8854], ["S", "2i", 0.4979, 0.105, 0.2375]], "relaxed_in": "r²SCAN+rVV10", "starting_structure": "a guess, made by putting other elements into another crystal's structure, and relaxing or resizing it with learned potentials"}, "ground_state": {"method": "r²SCAN+rVV10", "program": "dft", "energy_above_hull_meV_per_atom": 0, "magnetic_order": "none"}, "notes_on_the_results": {"notes": ["Where the asymmetry is near 1, Vzz's sign and axis say little."]}, "run_times": {"this_property": ["r²SCAN+rVV10 single point with electric field gradients (18 atoms, 90 k-points): 16 s on 16 vCPUs (AMD EPYC)."]}}